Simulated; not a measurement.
{"formula": "Li2CO3", "space_group": "C2/c", "property": "the electronic and static permittivities, Born charges and optical vibrations at Γ", "method": {"name": "the dielectric response, starting from the crystal as relaxed in HSE06", "program": "our DFT code", "run_in": "HSE06", "as_run": ["Our DFT code calculated the response to a field and the vibrations at Γ by perturbation theory in HSE06, for the relaxed crystal. The force constants come from a coarser k-mesh than usual, and are corrected by the change that r²SCAN shows between the two."], "by_quantity": ["birefringence: HSE06, of the electrons alone, at long wavelengths; in size", "refractive index: HSE06, of the electrons alone, at long wavelengths"], "in_general": "Perturbation theory gives the electronic permittivity and, except in most magnets, the Born charges. Where it can't take the ground state's functional, another stands in. Harmonic vibrations give the ions' part. Against measurements, r²SCAN's electronic permittivity was typically 5% off (HSE06's 2%), at worst 31% high or 66% low, and the top frequency 3%. Across 120 crystals, r²SCAN's static permittivity was typically 4% off below 20, and 21% above. Our DFT code gives the electrons' response and force constants. A repeat uses VASP. Our own scripts take slopes where runs give only forces or Berry phases, impose symmetry and sum rules, find the modes, and apply Gonze and Lee's formulas."}, "notes": ["Our DFT code calculated the response to a field and the vibrations at Γ by perturbation theory in HSE06, for the relaxed crystal. The force constants come from a coarser k-mesh than usual, and are corrected by the change that r²SCAN shows between the two."], "values": {"electronic_permittivity": 2.27, "static_permittivity": 5.3, "refractive_index": 1.507, "birefringence": 0.139, "lowest_optical_vibration_at_Γ_in_cm⁻¹": 98, "highest_vibration_at_Γ_without_the_longitudinal_shift_in_cm⁻¹": 1528, "highest_vibration_at_Γ_with_the_longitudinal_shift_in_cm⁻¹": 1665}, "structure": {"cell": {"a": 8.288, "b": 4.96, "c": 6.257, "beta": 114.11}, "sites": [["Li", "8f", 0.1982, 0.0512, 0.3388], ["C", "4e", 0, 0.5657, 0.25], ["O", "4e", 0, 0.821, 0.25], ["O", "8f", 0.1468, 0.4357, 0.3145]], "relaxed_in": "HSE06", "starting_structure": "a measured one from the Crystallography Open Database"}, "notes_on_the_results": {"notes": ["Electronic permittivity ε∞, with the ions held: 2.41 along b, and from 2.00 to 2.41 in the plane of a and c, with a mean of 2.27. Well below the gap and above the vibrations, the mean gives a refractive index of 1.507, and the birefringence is 0.139.", "Born charges in e, as means over directions: Li +1.06, C +2.11 (principal values +0.48, +2.89 and +2.95), O1 −1.38 (principal values −2.30, −1.15 and −0.70), O2 −1.42 (principal values −2.35, −1.05 and −0.87).", "Static permittivity, with the ions free and the cell held: 4.86 along b, and from 4.99 to 6.01 in the plane of a and c, with a mean of 5.28. Of the 3.01 that the ions add to the mean, 0.72 comes from the vibration at 337 cm⁻¹ (kinetic energy 66% Li and 30% O), 0.50 from that at 145 cm⁻¹ (87% O and 12% Li) and 0.38 from that at 497 cm⁻¹ (83% Li and 14% O). The polar vibrations' mean frequency, weighted by what each adds and taken over inverse squares, is 279 cm⁻¹.", "Optical vibrations at Γ, without the longitudinal shift, run from 98 to 1528 cm⁻¹, and number 33. The lowest one's kinetic energy is 78% O and 13% C, and the highest one's 73% C and 27% O. With the field that a long polar wave brings, the highest frequency in any direction is 1665 cm⁻¹."]}, "run_times": {"this_calculation": ["Our DFT code, HSE06 DFPT Γ-point phonons with their ground state (12 atoms, 60 k-points): 8.5 min on 16 vCPUs (AMD EPYC).", "Our DFT code, r²SCAN DFPT Γ-point phonons with their ground state, 2 runs (12 atoms): 29 s (60 k-points) and 41 s (72 k-points) on 16 vCPUs (AMD EPYC).", "Our DFT code, HSE06 single point (12 atoms, 24 k-points): 8 s on 16 vCPUs (AMD EPYC).", "Our DFT code, HSE06 DFPT permittivity and Born charges with their ground state (12 atoms, 24 k-points, 64-point k-mesh for the field's response in a reduced basis, 3×3×3 k-mesh for the exact exchange in that response): 16 min on 32 vCPUs (Intel Xeon).", "Together these used 11 vCPU-hours."]}}